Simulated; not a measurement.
{"formula": "Ca2Ag4InAl3", "space_group": "P-4m2", "property": "orbital make-up of the electronic states", "method": {"name": "r²SCAN, with Löwdin's projections of the states", "program": "our DFT code", "known_error": "In our tests on 61 crystals, our DFT code and VASP agreed within 0.05 eV on a centre and 1 point on a share nine times in ten, but another choice of orbitals often changes a share by 10 to 60% of itself, and typically moves a centre by 0.1 eV, or by 0.3 for an early metal's d and 0.7 for a metal's p."}, "notes": ["Our DFT code projects the states on free atoms' orbitals, made orthogonal by Löwdin's method, and our own script averages over energy, so counts and shares are approximate.", "A shell's centre is the mean energy of the middle 80% of its filled states, over all its element's atoms, and its marks are the means around their 10% and 90% points. Its count includes its share of the bonds, so a formally empty shell has one too.", "Energies are from the Fermi level, and states are counted down to −12 eV, or −17 for In 5s, In 5p and Al 3p. A shell may have gaps between its marks, so its centre is a mean and needn't be a level. Weight in a distant band can pull a mark far out, and the centre too.", "Densities of states are of both spins, and are converged to about 5%, except beside narrow peaks and in dips. Those at the Fermi level are averaged over about 0.1 eV, so beside a steep edge they take in its tail.", "The rest of the states lies in shells that aren't named, such as most elements' outer s, or in no orbital, as between the atoms. Most metals' empty p shells aren't projected on, so their neighbours' counts and shares take in part of that weight.", "The empty d shell of Ca is projected on for the shares, and not for the counts.", "The d shell of Ca is wide enough to take in part of the neighbours' states, so its weight at the Fermi level can be too high.", "These states are calculated without spin–orbit coupling, which would split In 5p."], "values": {"filled_shells": {"Ag 4d": {"electrons_per_atom": 9.8, "centre_eV": -5.51, "lower_mark_eV": -6.3, "upper_mark_eV": -4.7}, "In 5s": {"electrons_per_atom": 1.3, "centre_eV": -5.76, "lower_mark_eV": -8.3, "upper_mark_eV": -1.6}, "In 5p": {"electrons_per_atom": 2.6, "centre_eV": -2.77, "lower_mark_eV": -6.5, "upper_mark_eV": -0.4}, "Al 3p": {"electrons_per_atom": 2.7, "centre_eV": -2.47, "lower_mark_eV": -6.1, "upper_mark_eV": -0.3}}, "states_at_the_fermi_level_per_eV_per_atom": 0.42, "mean_states_per_eV_per_atom_in_ranges_from_the_fermi_level": {"−1.5 to 0 eV": 0.43, "−0.3 to 0 eV": 0.47, "0 to 0.3 eV": 0.41, "0 to 1.5 eV": 0.37}, "shares_at_the_fermi_level_percent": {"Al 3p": 45, "Ca 3d": 22, "In 5p": 11, "Ag 4d": 6, "In 5s": 1, "the rest": 15}, "states_at_the_fermi_level_per_eV_per_atom_of_its_element": {"Ca 3d": 0.46, "Ag 4d": 0.064, "In 5s": 0.05, "In 5p": 0.47, "Al 3p": 0.63}}, "structure": {"cell": {"a": 4.416, "c": 11.034}, "sites": [["Ca", "2g", 0, 0.5, 0.2436], ["Ag", "1a", 0, 0, 0], ["Ag", "1b", 0.5, 0.5, 0], ["Ag", "2g", 0, 0.5, 0.6483], ["In", "1c", 0.5, 0.5, 0.5], ["Al", "1d", 0, 0, 0.5], ["Al", "2g", 0, 0.5, 0.8773]], "relaxed_in": "r²SCAN", "starting_structure": "a calculated one from the Alexandria database"}, "ground_state": {"method": "r²SCAN", "program": "our DFT code", "energy_above_hull_meV_per_atom": 82, "magnetic_order": "none"}, "notes_on_the_results": {"notes": ["Within 1.5 eV of the Fermi level the density of states, per eV and atom and averaged over about 0.1 eV, is highest (0.50) at −0.30 eV. Within 1.5 eV of the Fermi level it is lowest (0.30) at +1.20 eV."]}, "run_times": {"this_property": ["Our DFT code, r²SCAN single point with density of states, 2 runs (10 atoms, 256 k-points, 1,350-point k-mesh for the density of states): 27 s each on 16 vCPUs (AMD EPYC).", "Of these, the runs added for the analysis of the shells (methods run: r²SCAN) used 7.2 vCPU-minutes.", "Of these, the runs added for the analysis of the Fermi level (methods run: r²SCAN) used 7.2 vCPU-minutes.", "A calculation may also rest on runs that weren't added for it."]}}